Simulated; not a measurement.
{"formula": "GdCu2Zn3", "space_group": "P6/mmm", "property": "orbital make-up of the electronic states", "method": {"name": "r²SCAN, with Löwdin's projections of the states", "program": "our DFT code", "known_error": "In our tests on 61 crystals, our DFT code and VASP agreed within 0.05 eV on a centre and 1 point on a share nine times in ten, but another choice of orbitals often changes a share by 10 to 60% of itself, and typically moves a centre by 0.1 eV, or by 0.3 for an early metal's d and 0.7 for a metal's p."}, "notes": ["Our DFT code projects the states on free atoms' orbitals, made orthogonal by Löwdin's method, and our own script averages over energy, so counts and shares are approximate.", "A shell's centre is the mean energy of the middle 80% of its filled states, over all its element's atoms, and its marks are the means around their 10% and 90% points. Its count includes its share of the bonds, so a formally empty shell has one too.", "In our tests against measurement (in arXiv:1505.05245 and arXiv:2007.11150), r²SCAN put the d states of Zn and Cd 1.6 to 3.2 eV too high.", "r²SCAN puts Gd's filled 4f states about 3 eV too high, and its empty ones too low.", "Energies are from the Fermi level, and states are counted down to −12 eV, or −17 for Gd 5d and Zn 3d. A shell may have gaps between its marks, so its centre is a mean and needn't be a level. Weight in a distant band can pull a mark far out, and the centre too.", "Densities of states are of both spins, and are converged to about 5%, except beside narrow peaks and in dips. Those at the Fermi level are averaged over about 0.1 eV, so beside a steep edge they take in its tail.", "The d shell of Gd is wide enough to take in part of the neighbours' states, so its weight in the filled states and at the Fermi level can be too high.", "These states are calculated without spin–orbit coupling, which would split Gd 4f.", "The remaining notes are on the crystal's structure and ground state.", "r²SCAN can choose the wrong magnetic order in a metal."], "caution": "Some of these results are doubtful; see the notes after them.", "values": {"filled_shells": {"Gd 5d": {"electrons_per_atom": 2.8, "centre_eV": -2.17, "lower_mark_eV": -6.3, "upper_mark_eV": -0.2}, "Gd 4f": {"electrons_per_atom": 7.0, "centre_eV": -5.32, "lower_mark_eV": -5.4, "upper_mark_eV": -5.3}, "Cu 3d": {"electrons_per_atom": 9.8, "centre_eV": -3.26, "lower_mark_eV": -4.0, "upper_mark_eV": -2.6}, "Zn 3d": {"electrons_per_atom": 10.0, "centre_eV": -7.46, "lower_mark_eV": -8.0, "upper_mark_eV": -7.0}}, "states_at_the_fermi_level_per_eV_per_atom": 0.46, "mean_states_per_eV_per_atom_in_ranges_from_the_fermi_level": {"−1.5 to 0 eV": 0.44, "−0.3 to 0 eV": 0.48, "0 to 0.3 eV": 0.41, "0 to 1.5 eV": 0.33}, "shares_at_the_fermi_level_percent": {"Gd 5d": 40, "Cu 3d": 7, "Gd 4f": 2, "Zn 3d": 1, "the rest": 50}, "states_at_the_fermi_level_per_eV_per_atom_of_its_element": {"Gd 5d": 1.12, "Gd 4f": 0.045, "Cu 3d": 0.098, "Zn 3d": 0.01}}, "structure": {"cell": {"a": 5.141, "c": 4.146}, "sites": [["Gd", "1a", 0, 0, 0], ["Cu", "2c", "1/3", "2/3", 0], ["Zn", "3g", 0.5, 0, 0.5]], "relaxed_in": "r²SCAN", "starting_structure": "a calculated one from the Open Quantum Materials Database"}, "ground_state": {"method": "r²SCAN", "program": "our DFT code", "energy_above_hull_meV_per_atom": 0, "magnetic_order": "antiferromagnetic"}, "notes_on_the_results": {"notes": ["Within 1.5 eV of the Fermi level the density of states, per eV and atom and averaged over about 0.1 eV, is highest (0.56) at −0.40 eV. Within 1.5 eV of the Fermi level it is lowest (0.23) at +1.40 eV.", "The rest of the states lies in shells that aren't named, such as most elements' outer s, or in no orbital, as between the atoms. At the Fermi level it is so large that the named shells are a poor description. Most metals' empty p shells aren't projected on, so their neighbours' counts and shares take in part of that weight.", "The remaining notes are on the crystal's structure and ground state.", "A non-collinear magnetic order, of which none was calculated, is likely to be lower."]}, "run_times": {"this_property": ["Our DFT code, r²SCAN single point with density of states (12 atoms, 252 k-points, 1,664-point k-mesh for the density of states, spin-polarised): 59 s on 16 vCPUs (Intel Xeon)."]}}